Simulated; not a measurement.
{"formula": "BaFe2O4", "space_group": "P6_322", "property": "magnetic ground state among collinear orders", "method": {"name": "r²SCAN+U (U = 2.5 eV on Fe)", "program": "dft", "known_error": "On oxides and halides with a U in our tests, it told rightly whether a magnet has a net moment or is an antiferromagnet in 158 of 184, missed measured ordered moments by 0.3 μB on average, and gave an order to 10 of 11 that really have none. Its competing phases and elements may have used one too. Put on one zero, their energies agreed within 0.13 meV per atom in nine of ten, but about one magnetic run in fifty ended in another state."}, "notes": ["The moments are spins alone, and a site's is that within a sphere whose radius is about 0.4 of its atom's shortest bond.", "In our tests on oxides, the gap in r²SCAN with a U missed measured ones by 0.5 eV on average, and was about as often too wide as too narrow."], "caution": "Some of these results are doubtful; see the notes after them.", "values": {"magnetic_order": "antiferromagnetic", "kind_of_order_is_decided_in_this_method": true, "net_moment_μB_per_formula_unit": 0.0, "site_moments_μB": {"Fe": [3.63, -3.63]}, "list_of_orders": [{"order": "the ground state's order (spins opposed in all of the Fe–Fe pairs at 3.25 Å and all at 3.70 Å)", "energy_meV_per_magnetic_atom": -339}, {"order": "spins opposed in 2/3 of the Fe–Fe pairs at 3.25 Å and all at 3.70 Å", "energy_meV_per_magnetic_atom": -265}, {"order": "spins opposed in all of the Fe–Fe pairs at 3.25 Å and none at 3.70 Å", "energy_meV_per_magnetic_atom": -226}, {"order": "spins opposed in 1/3 of the Fe–Fe pairs at 3.25 Å and all at 3.70 Å", "energy_meV_per_magnetic_atom": -197}, {"order": "parallel spins", "energy_meV_per_magnetic_atom": 0}]}, "structure": {"cell": {"a": 5.399, "c": 9.04}, "sites": [["Ba", "2b", 0, 0, 0.25], ["Fe", "4f", "1/3", "2/3", 0.0469], ["O", "2c", "1/3", "2/3", 0.25], ["O", "6g", 0.328, 0, 0]], "relaxed_in": "r²SCAN+U (U = 2.5 eV on Fe)", "starting_structure": "a calculated one from the Materials Project"}, "ground_state": {"method": "r²SCAN+U", "program": "dft", "energy_above_hull_meV_per_atom": 31}, "notes_on_the_results": {"notes": ["By their coarse meshes of k-points, the list's energies can be several meV off.", "The crystal lies 31 meV per atom above another structure of this formula, one from the Materials Project in space group Cmc2_1.", "Spins are opposed in all of the Fe–Fe pairs at 3.23 Å and in all at 3.67 Å. The pairs that O bridges at over 140° are Fe–O–Fe at 3.67 Å (180°), all opposed.", "This is the lowest state found from ten collinear starts. The list's distances and energies, per Fe, are from rougher runs with fewer k-points, on the structure relaxed from parallel spins. With the two compared states relaxed and with the full k-points, this state lies 353 meV per Fe below parallel spins. The list leaves out further states, from −172 up."]}}